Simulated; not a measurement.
{"formula": "La2Ga3Al5", "space_group": "P-4m2", "property": "optical response and colour of a metal", "method": {"name": "r²SCAN", "program": "dft", "known_error": "In our tests on 21 metals, its reflectance near 633 nm missed the measured one by 4 percentage points in the median, but by 19 to 28 in copper, TiN and AuAl₂, and in an earlier test by 38 in VN."}, "notes": ["The spectrum is that of independent particles, without local fields or spin–orbit coupling. The free electrons' damping isn't calculated, but taken as 0.1 eV. The transitions between bands are smeared by 0.1 eV, and their lifetimes, which would smooth peaks and dips, are left out.", "A reflectance is a flat surface's at normal incidence, and the colour is that of its mirror reflection in daylight. They and ε are means over polarisations. The film is free-standing and has that mean ε, and the sunlight is AM1.5G. The sphere is far smaller than the wavelength, and a value for a range is a mean over photon energy. The dip is the lowest clear local minimum from 390 to 750 nm, and its place is only rough.", "r²SCAN misplaces the f levels of La, so the transitions from or to them are unreliable.", "The lowest plasmon is taken as the first energy at which ε₁ rises through zero with an ε₂ under 2, or under 5 if that zero is sharp. The strongest peak of energy loss can lie far higher. Over 8 eV ε₁ often grazes zero, so the plasmon can be many eV wide, and another zero could have counted. Its energy hasn't been tested against measurement."], "structure": {"cell": {"a": 4.347, "c": 10.969}, "sites": [["La", "2g", 0, 0.5, 0.2515], ["Ga", "1a", 0, 0, 0], ["Ga", "2g", 0, 0.5, 0.8675], ["Al", "1b", 0.5, 0.5, 0], ["Al", "1c", 0.5, 0.5, 0.5], ["Al", "1d", 0, 0, 0.5], ["Al", "2g", 0, 0.5, 0.6373]], "relaxed_in": "r²SCAN", "starting_structure": "a calculated one from the Alexandria database"}, "values": {"unscreened_plasma_energy_of_free_electrons_eV": 4.69, "least_unscreened_plasma_energy_over_polarisations_eV": 4.47, "polarisation_of_plasmon_and_onset": "along c", "lowest_plasmon_eV": 13.53, "interband_onset_eV": null, "reflectance_percent": {"450 nm": 61, "550 nm": 58, "633 nm": 62, "650 nm": 63}, "permittivity_at_633_nm": {"ε1": -6.2, "ε2": 26}, "dip_in_reflectance": {"wavelength_nm": 500, "reflectance_percent": 57}, "interband_ε2": {"0.5 eV": 50, "0.75 eV": 50, "1 eV": 47, "1.25 eV": 43, "1.5 eV": 32, "2 eV": 25, "3 eV": 21, "5 eV": 7.2}, "plasmonic_quality_−ε1/ε2_at_633_nm": 0.24, "colour_CIELAB": {"L*": 81, "a*": 4, "b*": -1, "C*": 4}, "sunlight_absorbed_by_an_opaque_piece_percent": 35, "daylight_through_a_10_nm_film_percent": 18, "width_of_hyperbolic_range_eV": 0.0, "absorption_of_a_small_sphere_in_water_um2_per_um3": {"400 to 700 nm": 11, "700 to 1350 nm": 4.0}, "mean_interband_ε2_from_800_to_2500_nm": 45}, "ground_state": {"method": "r²SCAN", "program": "dft", "energy_above_hull_meV_per_atom": 44, "magnetic_order": "none"}, "notes_on_the_results": {"notes": ["The free electrons' plasma energy is 4.69 eV (4.5 across c and 5.1 along c). The plasmon is given for light polarised along c, where the crystal conducts best. With the transitions between bands, the lowest plasmon lies at 13.53 eV, where that polarisation's ε₁ rises through zero and ε₂, with the free electrons' part, is 0.13.", "For light polarised along c, the ε₂ of the transitions between bands is already over 1 at 0.3 eV, the lowest energy that is looked at, so no onset is given. A clear window, in which it stays under 1 just above the plasmon, is looked for only where the plasmon lies under 5 eV.", "At 633 nm, depending on the polarisation, it reflects 64% across c and 58% along c, a contrast of 6 points.", "The absorption of a small sphere of it in water has no strong, clear peak between 0.5 and 5 eV, but rises to 66 μm² per μm³ by 5 eV. The sphere's plasmon needs ε₁ near −3.5 and a small ε₂.", "The remaining notes are on the crystal's structure and ground state.", "Another structure of this formula, one from Alexandria in space group Ibam, lies 19 meV per atom below the crystal."]}, "run_times": {"this_property": ["r²SCAN single point with independent-particle optics (10 atoms, 294 k-points, 147-point k-mesh for the optics, 123 bands, k·p interpolation between the k-points): 1.7 min on 4 vCPUs (Intel Xeon)."]}}